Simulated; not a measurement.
{"formula": "CsPuO2(CO3)", "space_group": "P6_3/mmc", "property": "relaxed structure and formation energy", "method": {"name": "r²SCAN", "program": "dft", "known_error": "On compounds of Pa to Cm in our tests, with or without rVV10, it missed over 50 measured formation enthalpies by 0.07 to 0.08 eV per atom and 147 volumes by 2.2% on average."}, "notes": ["A learned potential took the relaxation's first steps, and DFT finished it. No distortion of lower symmetry was looked for, except any that an order of spins or orbitals brings, so the crystal may be unstable against one.", "The values with spin–orbit coupling rest on a further run, with no atom moved and the spins started along c. All the others leave it out. With Pa to Cm we haven't tested the coupling's effect on the formation energy against measurement, and it can differ much between functionals and between programs.", "The hull is built from a list of measured and predicted phases of these elements, in the same method. Most of those were relaxed by a learned potential and then loosely by DFT, which in a few left the potential's cell as it was.", "In our tests the cohesive energies of Th to Cm missed by up to 1 eV per atom.", "The density takes Pu's mass number as 244.", "A label such as O1 counts that element's sites, in the structure's order.", "A partly filled 5f shell has several states in r²SCAN, and a calculation can end in one that is up to 0.1 eV per atom above the lowest, with another gap and another ranking of the magnetic orders.", "The moments on plutonium are the spins alone, without the orbital moment, which opposes the spin and is usually as large or larger. The real moments on plutonium, and their order, may be quite different, or they may vanish.", "Plutonium has no stable isotope, so this crystal is radioactive.", "Its gap is called direct or indirect in the zone of the magnetic cell, which is twice as large as the crystal's primitive cell and folds its bands. r²SCAN puts the filled 5f levels of plutonium too high and the empty ones too low, so the real gap may be much wider than r²SCAN's, as it was by 1.5 to 2 eV in our tests of three dioxides.", "With spin–orbit coupling a gap in r²SCAN is usually too narrow, so it needn't be nearer the real one than the gap without.", "r²SCAN can choose the wrong magnetic order, or give one to a crystal that really has none."], "structure": {"cell": {"a": 5.115, "c": 11.994}, "sites": [["Cs", "2a", 0, 0, 0], ["Pu", "2c", "1/3", "2/3", 0.25], ["C", "2d", "1/3", "2/3", 0.75], ["O", "4f", "1/3", "2/3", 0.0997], ["O", "6h", 0.8116, 0.6232, 0.25]], "relaxed_in": "r²SCAN", "before_relaxation": {"source": "a calculated one, made by putting other elements into a structure from the Materials Project or the Crystallography Open Database and relaxing it with the learned potential PET-OMat", "space_group": "P6_3/mmc", "cell": {"a": 5.179, "c": 12.17}, "sites": [["Cs", "2a", 0, 0, 0], ["Pu", "2c", "1/3", "2/3", 0.25], ["C", "2d", "1/3", "2/3", 0.75], ["O", "4f", "1/3", "2/3", 0.0989], ["O", "6h", 0.8113, 0.6226, 0.25]]}}, "values": {"formation_energy_eV_per_atom": -2.467, "energy_above_hull_meV_per_atom": 0, "cohesive_energy_eV_per_atom": 5.68, "band_gap_eV": 2.12, "gap_is_direct": false, "least_direct_gap_eV": 2.18, "density_g_per_cm3": 5.73, "volume_Å3_per_atom": 16.99, "magnetic_order": "antiferromagnetic", "kind_of_order_is_decided_in_this_method": true, "net_moment_μB_per_formula_unit": 0.0, "formation_energy_with_spin_orbit_eV_per_atom": -2.479, "band_gap_with_spin_orbit_eV": 1.74, "dimensions_of_bonding": 3, "is_polar": false, "nearest_neighbours_Å": {"C–O": 1.28, "Pu–O": 1.8, "Cs–O": 3.19}, "neighbours": {"Cs": "12 O (6 at 3.19 and 6 at 3.43 Å)", "Pu": "8 O (2 at 1.80 and 6 at 2.56 Å, the nearest two 180° apart) [distorted PuO₈ hexagonal bipyramid]", "C": "3 O at 1.28 Å", "O1": "1 Pu at 1.80 Å and 3 Cs at 3.19 Å", "O2": "1 C at 1.28 Å, 2 Pu at 2.56 Å and 2 Cs at 3.43 Å"}, "lowest_mixture_of_other_formulas": [{"formula": "Cs4PuO2(CO3)3", "space_group": "C2/c", "share_of_atoms": 0.594, "formation_energy_eV_per_atom": -2.094, "structure_is_by_analogy": true}, {"formula": "PuO2(CO3)", "space_group": "Imm2", "share_of_atoms": 0.219, "formation_energy_eV_per_atom": -2.214, "structure_is_by_analogy": true}, {"formula": "PuO2", "space_group": "Fm-3m", "share_of_atoms": 0.188, "formation_energy_eV_per_atom": -3.581, "structure_is_from": "the Materials Project"}], "energy_above_that_mixture_meV_per_atom": -68}, "notes_on_the_results": {"notes": ["The lowest orders that were compared lie within 1 meV per magnetic atom of each other, so in this method the crystal would order only below about 10 K, if at all, unless other pairs of spins couple more strongly.", "Through its 8 O, Pu shares edges with 3 C, and corners with 6 Pu. Through its 3 O, C shares edges with 3 Pu. That count leaves out Cs.", "The formation energy is relative to bcc Cs, distorted δ-Pu (not its usual form, antiferromagnetic in r²SCAN, unlike the real metal), graphite and O₂ molecules.", "Another structure of this formula, one built by analogy with a form of NaNpCO₅, in space group Pmn2_1, lies 46 meV per atom above the crystal."]}, "run_times": {"relaxation_and_ground_state": ["The learned potential PET-OMat, first guess at the structure, which DFT may not use (16 atoms): 7 s on 4 vCPUs (Intel Xeon).", "r²SCAN single point, 6 runs: from 14 s (16 atoms, 50 k-points, light settings) to 39 s (16 atoms, 50 k-points, spin-polarised) on 4 vCPUs (Intel Xeon), summing to 3.1 min.", "r²SCAN single point, 11 runs (spin-polarised): from 11 s to 56 s (both of those: 32 atoms, 36 k-points, light settings) on 16 vCPUs, summing to 5.5 min.", "r²SCAN relaxation (16 atoms, 50 k-points, spin-polarised, 8 steps): 26 s on 16 vCPUs (AMD EPYC).", "r²SCAN single point with band energies, 3 runs (32 atoms, spin-polarised): from 17 s (12 k-points, bands at 8 k-points) to 1.9 min (128 k-points, bands at 17 k-points) on 16 vCPUs, summing to 3.1 min.", "r²SCAN+SOC single point with band energies, 2 runs (32 atoms, 12 k-points): 5.2 min (bands at 8 k-points) and 33 min (with a search for the band edges over many further k-points) on 16 vCPUs.", "Together these used 13 vCPU-hours."]}}